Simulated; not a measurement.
{"formula": "Bi3Al5O12", "space_group": "Ia-3d", "property": "point defect", "of": {"defect": "interstitial H"}, "method": {"name": "HSE06 supercell at one k-point, with the atoms held where r²SCAN left them after a search in PBEsol, and corrected for its size", "program": "VASP 6.6.1, with our DFT code for the band gap and the permittivities, and pydefect 0.10.1 for the correction", "known_error": "Hydrogen's levels were 0.09 eV from measured ones on average in eight semiconductors, though in wide gaps it came out deep where a shallow state is also seen."}, "notes": ["Charges from +1 to −1 were calculated, in a supercell of 80 atoms whose images lie 10.6 Å apart. There, at one mean-value k-point, away from Γ, VASP relaxed nine defect structures with PBEsol, and then, with r²SCAN, the best at each charge that the defect held. A relaxation stops, often at its first step in the second functional, once it is predicted to gain under 4 meV more in the first or 8 meV in the second, and that gain is counted. One that runs out of steps may have up to 50 meV left. The size correction (after Kumagai and Oba) uses a static permittivity of 35.", "Only its likeliest places were calculated, so a lower one may have been missed. Only the nearest neighbours are listed, so longer bonds may be left out.", "In such a compound of Bi, HSE06's gap may be too wide as well as too narrow, and the levels' depths err with it.", "The remaining notes are on the crystal's structure and ground state.", "With spin–orbit coupling a gap in r²SCAN is usually too narrow, so it needn't be nearer the real one than the gap without."], "caution": "The crystal's structure or ground state is in some doubt; see the notes after the results.", "values": {"host_band_gap_eV": 4.36, "stable_charges": [1, -1], "transition_levels": [{"charges": "+1/-1", "above_valence_band_eV": 2.94, "below_conduction_band_eV": 1.42}]}, "structure": {"cell": {"a": 12.269}, "sites": [["Bi", "24c", 0.125, 0, 0.25], ["Al", "16a", 0, 0, 0], ["Al", "24d", 0.375, 0, 0.25], ["O", "96h", 0.0343, 0.0464, 0.6468]], "relaxed_in": "r²SCAN", "starting_structure": "a calculated one from the Alexandria database"}, "ground_state": {"method": "r²SCAN", "program": "our DFT code", "energy_above_hull_meV_per_atom": 59, "magnetic_order": "none"}, "notes_on_the_results": {"notes": ["VASP then ran HSE06 on four of the defect's structures and on the perfect cell, with the atoms held. Those are the states that were stable in r²SCAN or might become so, and the hybrid hasn't tested any other charge. The valence-band top is the perfect cell's highest level, moved by r²SCAN's step from its k-point to the true top, and the gap of 4.4 eV is HSE06's by our DFT code. These values leave out spin–orbit coupling, which narrows the ground state's gap by 0.53 eV.", "As the Fermi level rises through the gap, the defect's charge goes from +1 to −1. (+1/−1) lies 2.94 eV above the valence-band top and 1.42 eV below the conduction-band bottom. It takes more than one electron at once (negative U), and there the charge 0 lies 0.89 eV higher.", "Counting from the valence-band top, the study from r²SCAN's energies, in the same gap, has (+1/−1) at 2.88 eV.", "At a charge of +1, it has 1 O at 1.03 Å. At a charge of −1, it has 3 Bi at 2.02 Å and 6 O at 2.31 Å.", "The remaining notes are on the crystal's structure and ground state.", "The ground state's band edges weren't searched for again with spin–orbit coupling, so its gap with that may be too wide.", "Without spin–orbit coupling, a wide gap in r²SCAN of an oxide of Bi is typically within about 10% of the measured edge of absorption."]}, "run_times": {"this_property": ["Our DFT code, r²SCAN single point (80 atoms, 3×3×3 k-mesh): 10 s on 16 vCPUs (AMD EPYC).", "Our DFT code, HSE06 single point (80 atoms, 2×2×2 k-mesh): 2.2 min on 32 vCPUs (AMD EPYC).", "Our DFT code, r²SCAN single point with band energies (80 atoms, 3×3×3 k-mesh, bands at 4 k-points): 12 s on 16 vCPUs (AMD EPYC).", "Our DFT code, r²SCAN DFPT Γ-point phonons, permittivity and Born charges with their ground state (80 atoms, 3×3×3 k-mesh, further k-points of its own for the field's response): 4.6 min on 16 vCPUs (AMD EPYC).", "pydefect, finite-size charge corrections, 17 runs: 2 to 4 s each on 4 vCPUs, summing to 40 s.", "Its runs, timed or not, include those on the perfect crystal, and the semilocal search for the defect's structures."]}}